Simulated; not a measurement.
{"formula": "Ca2MgGe2O7", "space_group": "P-42_1m", "property": "dielectric response", "method": {"name": "r²SCAN perturbation theory, at 0 K", "program": "dft", "known_error": "In our tests against measurements, in r²SCAN, electronic permittivities of main-group and closed-shell compounds were typically 4% too high (65 crystals)."}, "notes": ["The indices and the reflectance, at normal incidence, hold well below the gap and above the vibrations, and the polarisability is by Clausius and Mossotti's relation. A single permittivity is a mean over directions, and the single index and the reflectance follow from the mean electronic permittivity. The principal indices are listed lowest first, and the birefringence is their spread.", "Tensors have x along a and y in the plane of a and b, and a Born tensor is that of the atom at its site's listed position, with a row for each direction of the field. An element's sites are numbered in the structure's order.", "The listed frequencies are harmonic, at Γ and transverse, with each degenerate set given once, and a negative one is imaginary. Stability away from Γ wasn't calculated.", "The remaining notes are on the crystal's structure and ground state.", "The gap in r²SCAN is typically 20 to 30% too narrow, by our tests."], "caution": "Some of these results are doubtful; see the notes after them.", "values": {"static_permittivity": null, "electronic_permittivity": 2.97, "ionic_permittivity": null, "refractive_index": 1.72, "principal_refractive_indices": [1.714, 1.714, 1.742], "birefringence": 0.028, "reflectance_below_the_gap": 0.071, "electronic_polarisability_Å3_per_formula_unit": 15.5, "static_permittivity_tensor": null, "electronic_permittivity_tensor": [[2.94, 0, 0], [0, 2.94, 0], [0, 0, 3.03]], "born_charges_e": [{"site": "Ca", "mean": 2.43, "tensor": [[2.37, 0.33, -0.19], [0.33, 2.37, -0.19], [0.03, 0.03, 2.54]]}, {"site": "Mg", "mean": 1.88, "tensor": [[2.09, -0.07, 0], [0.07, 2.09, 0], [0, 0, 1.45]]}, {"site": "Ge", "mean": 2.85, "tensor": [[2.82, 0.11, 0.06], [0.11, 2.82, 0.06], [-0.05, -0.05, 2.91]]}, {"site": "O1", "mean": -1.95, "tensor": [[-2.1, 0.74, 0], [0.74, -2.1, 0], [0, 0, -1.66]]}, {"site": "O2", "mean": -1.74, "tensor": [[-1.53, -0.08, -0.01], [-0.08, -1.53, -0.01], [0.01, 0.01, -2.15]]}, {"site": "O3", "mean": -1.75, "tensor": [[-1.68, -0.06, 0.08], [-0.15, -1.98, -0.16], [0.09, -0.06, -1.6]]}], "infrared_active_frequencies_cm-1": [38, 100, 125, 130, 148, 179, 208, 211, 225, 225, 261, 273, 290, 304, 319, 354, 422, 428, 514, 544, 567, 577, 742, 749, 772, 776, 820, 867], "permittivity_that_each_adds": null, "other_optical_frequencies_cm-1": [-77, 51, 114, 130, 146, 173, 178, 181, 209, 219, 239, 269, 309, 322, 365, 472, 488, 534, 541, 761, 773, 811, 814], "highest_polar_longitudinal_frequency_cm-1": 874}, "structure": {"cell": {"a": 7.982, "c": 5.143}, "sites": [["Ca", "4e", 0.1664, 0.6664, 0.4896], ["Mg", "2a", 0, 0, 0], ["Ge", "4e", 0.3554, 0.8554, 0.0595], ["O", "2c", 0, 0.5, 0.7952], ["O", "4e", 0.3605, 0.8605, 0.7246], ["O", "8f", 0.0864, 0.1726, 0.7775]], "relaxed_in": "r²SCAN", "starting_structure": "a calculated one from the Open Quantum Materials Database"}, "ground_state": {"method": "r²SCAN", "program": "dft", "energy_above_hull_meV_per_atom": 54, "magnetic_order": "none"}, "notes_on_the_results": {"notes": ["The static permittivity is too unsure to count as a result. A vibration at Γ is imaginary, at 77i cm⁻¹, so in r²SCAN the crystal would distort, unless zero-point motion or heat holds it. The ions' response holds only at a minimum. Moving the atoms along the vibration at 77i cm⁻¹ would lower the space group to P-4. As calculated, the static permittivity would be 15.3 in the plane of a and b and 7.63 along c, with a mean of 12.7.", "The lowest optical vibration's kinetic energy is 50% Ca and 46% O, and the highest one's 93% O.", "By site, the lowest vibration's kinetic energy is 50% Ca, 36% O3 and 11% O2."]}, "run_times": {"this_property": ["r²SCAN DFPT Γ-point phonons, permittivity and Born charges with their ground state (24 atoms, 24 k-points, further k-points of its own for the field's response): 32 s on 16 vCPUs (AMD EPYC)."]}}